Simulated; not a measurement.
{"formula": "Cr2CoPd9", "space_group": "P4/mmm", "property": "electric field gradients and quadrupole couplings", "method": {"name": "r²SCAN", "program": "our DFT code", "known_error": "In our tests on 74 crystals, none a known magnet or with a U, 83 quadrupole couplings lay typically 10% from the measured ones, but small ones can be far off, and in four salts with nearly degenerate d orbitals Fe's Mössbauer splittings were mostly 1.6 to 3 times too large."}, "notes": ["The gradients are for atoms at rest. Vzz is the tensor's principal value of largest size. A coupling is the size of eQVzz/h, for the isotope's tabulated quadrupole moment Q (Stone, IAEA, INDC(NDS)-0833, 2021). A site's number counts its element's sites in the structure's order.", "At Pd1, Pd2, Pd3 and Pd4, a coarser mesh of k-points may change the gradient by up to a quarter, or by 0.04 × 10²¹ V/m² where it is small.", "The gradients are those of the magnetic state, whose order, uneven filling of the orbitals or slight distortion can give a site a gradient or an asymmetry that the structure's symmetry forbids. Where it makes a site's atoms differ, the largest is given. An NQR line leaves out the hyperfine field of that order, which would split it.", "The remaining notes are on the crystal's structure and ground state.", "r²SCAN puts the magnetic metals Cr, Fe and Co too low in energy beside many of their compounds, so one that has been made can seem unstable, most of all where that element is among its competing phases.", "r²SCAN can give a metal moments that are too large, or that the real one lacks, and can choose the wrong order."], "caution": "Some of these results are doubtful; see the notes after them.", "values": {"sites": {"Cr": {"Vzz_1e21_V_per_m2": null}, "Co": {"Vzz_1e21_V_per_m2": 0.96, "asymmetry": 0.0, "Vzz_axis": "along c", "isotope": "59Co", "quadrupole_coupling_size_MHz": 9.7, "highest_NQR_line_MHz": 2.08}, "Pd1": {"Vzz_1e21_V_per_m2": -0.33, "asymmetry": 0.0, "isotope": "105Pd", "quadrupole_coupling_size_MHz": 5.22, "highest_NQR_line_MHz": 1.57}, "Pd2": {"Vzz_1e21_V_per_m2": -3.77, "asymmetry": 0.03, "isotope": "105Pd", "quadrupole_coupling_size_MHz": 60.2, "highest_NQR_line_MHz": 18.1}, "Pd3": {"Vzz_1e21_V_per_m2": -4.28, "asymmetry": 0.0, "isotope": "105Pd", "quadrupole_coupling_size_MHz": 68.3, "highest_NQR_line_MHz": 20.5}, "Pd4": {"Vzz_1e21_V_per_m2": -1.94, "asymmetry": 0.36, "isotope": "105Pd", "quadrupole_coupling_size_MHz": 31.0, "highest_NQR_line_MHz": 9.08}}}, "structure": {"cell": {"a": 3.867, "c": 11.703}, "sites": [["Cr", "2g", 0, 0, 0.3326], ["Co", "1a", 0, 0, 0], ["Pd", "1c", 0.5, 0.5, 0], ["Pd", "2e", 0, 0.5, 0.5], ["Pd", "2h", 0.5, 0.5, 0.3318], ["Pd", "4i", 0, 0.5, 0.1642]], "relaxed_in": "r²SCAN", "starting_structure": "a calculated one from the Alexandria database"}, "ground_state": {"method": "r²SCAN", "program": "our DFT code", "energy_above_hull_meV_per_atom": 16, "magnetic_order": "antiferromagnetic"}, "notes_on_the_results": {"notes": ["In 10²¹ V/m², Vzz comes out as +0.06 (asymmetry 0.00) at Cr. That isn't given as a value, since it changes much with the k-points.", "At Co, a coarser mesh of k-points changes the gradient by 8%.", "By Löwdin's projections, Co's d orbitals hold 7.52 electrons, and dxy + dx²−y² − (dxz + dyz)/2 − dz² is +0.03, with z along the axis of Vzz. These counts move charge from anions to cations, so they compare only between sites with like neighbours, and to about 0.03 electron. A positive imbalance makes Vzz more positive, but uneven p orbitals, which aren't counted, often outweigh it.", "The gradient at Pd1, Pd2, Pd3 and Pd4 is what is left of large parts that cancel. In our repeats of gradients over 0.3 × 10²¹ V/m² that passed our other checks, our DFT code's and VASP's sizes differed by over a quarter at 3 of 36 sites of Pd and 12 of 55 of Pt."]}, "run_times": {"this_property": ["Our DFT code, r²SCAN single point with electric field gradients, 2 runs (24 atoms, spin-polarised): 41 s (243 k-points) and 91 s (576 k-points) on 16 vCPUs (AMD EPYC).", "Our DFT code, r²SCAN single point (24 atoms, 243 k-points, spin-polarised): 48 s on 16 vCPUs (AMD EPYC).", "Together these used 48 vCPU-minutes."]}}